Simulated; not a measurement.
{"formula": "Fe4Co3Ir", "space_group": "P4/mmm", "property": "magnetic moments under pressure", "method": {"name": "r²SCAN, from cells of slightly less and more volume with the shape and atoms relaxed, at 0 K", "program": "dft", "known_error": "In our tests of r²SCAN on three strongly magnetic metals, the net moment's fall with pressure was within 12% of the measured one in two of them, but three times too small in YFe₂, and in 29 crystals whose d ln m/d ln V was 1 or more, another meta-GGA found no magnetic order in half, and typically differed by a factor of two in the rest."}, "notes": ["The values leave out spin–orbit coupling.", "The remaining notes are on the crystal's structure and ground state.", "r²SCAN puts the magnetic metals Cr, Fe and Co too low in energy beside many of their compounds, so one that has been made can seem unstable, most of all where that element is among its competing phases.", "The magnetic orders were compared without spin–orbit coupling, which is strong on Ir, and can change which is lowest.", "r²SCAN can give a metal moments that are too large, or that the real one lacks, and can choose the wrong order."], "structure": {"cell": {"a": 4.079, "c": 5.796}, "sites": [["Fe", "4i", 0, 0.5, 0.2407], ["Co", "1a", 0, 0, 0], ["Co", "1b", 0, 0, 0.5], ["Co", "1c", 0.5, 0.5, 0], ["Ir", "1d", 0.5, 0.5, 0.5]], "relaxed_in": "r²SCAN", "starting_structure": "a calculated one from the Alexandria database"}, "values": {"log_moment_slope_with_log_volume": 0.35, "hydrostatic_bulk_modulus_GPa": 211}, "ground_state": {"method": "r²SCAN", "program": "dft", "energy_above_hull_meV_per_atom": 13, "magnetic_order": "ferromagnetic"}, "notes_on_the_results": {"notes": ["With 2% less and more volume (steps of 0.02 in ln V), and the shape and atoms relaxed, in the same magnetic order, the pressure changes by +4.41 and −4.04 GPa, which is a bulk modulus of 211 GPa. Each 1% of volume changes a by 0.34% and c by 0.32%.", "The integral of the spin density's size, which is 2.58 μB per atom, changes by −0.72% when squeezed and by +0.68% when stretched, so d ln m/d ln V is 0.35. The net moment changes by −0.096 and +0.086 μB per formula unit."]}, "run_times": {"this_property": ["r²SCAN relaxation in a fixed cell, 5 runs (8 atoms, 864 k-points, spin-polarised): from 16 s (2 steps) to 30 s (3 steps) on 16 vCPUs (Intel Xeon), summing to 1.8 min."]}}